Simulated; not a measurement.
{"formula": "LaAgP2Se6", "space_group": "P-31c", "property": "one free layer's structure and bands, and the energy to peel it off the crystal", "method": {"name": "r²SCAN+rVV10, with HSE06 for the gap that is marked so", "program": "dft", "known_error": "In our tests its exfoliation energies lay within the wide scatter of measurements for three crystals and 35% under the one measurement for a fourth, the gaps of 11 monolayers were on average a fifth narrower than tunnelling spectra give on a substrate (which itself narrows them), and the ionisation energies of three dichalcogenides were within 0.15 eV of the usual values on a substrate, so that with the narrow gaps their affinities came out 0.4 to 0.6 eV too large, while wide-gap BN's ionisation energy was 1.5 eV too small. Those tests were all without HSE06."}, "notes": ["Here k is in the reciprocal vectors of the layer's cell.", "The layer's values leave out spin–orbit coupling.", "The shortest contact between the crystal's layers is Se–Se.", "The layer was relaxed with about 14 Å of vacuum between its images, keeping its symmetry, and wasn't tested for distortions or unstable vibrations. Its cell is converged to about 0.3% by its stress, with any steps made between relaxations in fixed cells.", "The space group and the ground state are the bulk crystal's, as are the sizes of the errors in the later notes, though their warnings about the method hold for the layer too.", "The remaining notes are on the crystal's structure and ground state.", "r²SCAN+rVV10 puts Cu's and Ag's filled d levels too high, so such a compound's gap is typically 0.6 to 1.1 eV too narrow, and can close."], "caution": "Some of these results are doubtful; see the notes after them.", "values": {"exfoliation_energy_meV_per_Å2": 14.7, "exfoliation_energy_meV_per_atom": 58, "exfoliation_energy_from_a_better_stacking_meV_per_Å2": 15.6, "layer_band_gap_eV": 1.76, "layer_gap_is_direct": false, "layer_least_direct_gap_eV": 1.9, "layer_valence_top_at": "a point near k = (0.22, 0.17)", "layer_conduction_bottom_at": "K", "layer_band_gap_hse06_eV": 2.33, "layer_ionisation_energy_eV": 6.01, "layer_electron_affinity_eV": 4.25, "layer_magnetic_order": "none", "layer_thickness_between_outermost_nuclei_Å": 3.62, "layer_strain_when_freed_percent": 0.0, "layer_spacing_in_the_crystal_Å": 6.86, "shortest_contact_between_layers_Å": 3.76}, "structure": {"free_layer": {"layer_group_in_its_standard_setting": "p312", "cell": {"a": 6.751, "b": 6.751, "gamma": 120.0}, "columns": ["element", "x", "y", "height_Å"], "atoms": [["Ag", 0.6667, 0.3333, 0.0], ["La", 0.0, 0.0, 0.0], ["P", 0.3333, 0.6667, -1.141], ["P", 0.3333, 0.6667, 1.141], ["Se", 0.0152, 0.6464, -1.808], ["Se", 0.3536, 0.3687, -1.808], ["Se", 0.6313, 0.9848, -1.808], ["Se", 0.0152, 0.3687, 1.808], ["Se", 0.3536, 0.9848, 1.808], ["Se", 0.6313, 0.6464, 1.808]], "relaxed_in": "r²SCAN+rVV10"}, "bulk_crystal": {"cell": {"a": 6.751, "c": 13.72}, "sites": [["Ag", "2c", "1/3", "2/3", 0.25], ["La", "2a", 0, 0, 0.25], ["P", "4f", "1/3", "2/3", 0.6668], ["Se", "12i", 0.0162, 0.3668, 0.618]], "relaxed_in": "r²SCAN+rVV10", "starting_structure": "a guess, made by putting other elements into another crystal's structure, and relaxing or resizing it with learned potentials"}}, "ground_state": {"method": "r²SCAN+rVV10", "program": "dft", "energy_above_hull_meV_per_atom": 53, "magnetic_order": "none"}, "notes_on_the_results": {"notes": ["By an estimate from runs of rigid layers, the crystal would gain 0.9 meV/Å² by sliding its layers to another stacking.", "Where the edges lie is less sure than the gap, since other valleys may come close.", "In HSE06, by the DFT code, at the same positions and without spin–orbit coupling, the layer's gap is 2.33 eV, indirect by 0.14 eV. The crystal's gap in HSE06 is 2.26 eV."]}, "run_times": {"this_property": ["r²SCAN+rVV10 single point, 8 runs: from 13 s (10 atoms, 16 k-points, cell with vacuum) to 42 s (20 atoms, 32 k-points) on 4 vCPUs (Intel Xeon), summing to 3.8 min.", "r²SCAN+rVV10 single point, 2 runs (20 atoms, 32 k-points): 12 to 21 s each on 16 vCPUs (Intel Xeon).", "r²SCAN+rVV10 relaxation in a fixed cell (10 atoms, 16 k-points, cell with vacuum, 5 steps): 24 s on 4 vCPUs (Intel Xeon).", "r²SCAN+rVV10 single point with band energies, 3 runs (10 atoms, 16 k-points, cell with vacuum): from 12 s (bands at 21 k-points) to 20 s (bands at 29 k-points) on 16 vCPUs (Intel Xeon), summing to 51 s.", "HSE06 single point with band energies, 2 runs (bands at 5 k-points): 67 s (10 atoms, 12 k-points, cell with vacuum) and 96 s (20 atoms, 32 k-points) on 16 vCPUs.", "Together these used 83 vCPU-minutes."]}}